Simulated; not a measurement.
{"reaction": "GaCl2(NEtMe) → GaCl(NEtMe) + Cl", "what": "Loss of Cl from dichloro(ethylmethylamido)gallium as a radical, in the gas", "ligands": {"NEtMe": "ethylmethylamido"}, "about": "Each species is calculated as one uncharged molecule in vacuum, in its lowest form found, whatever its form in a real solid, liquid or vapour. Molecules are chosen to fill series, and some have never been made.", "series": ["Loss of Cl from MCl2(NEtMe) as a radical, in the gas", "Loss of X from Ga(NEtMe)X2 as a radical, in the gas", "Loss of Cl from GaCl2Z as a radical, in the gas"], "method": {"program": "The DFT code, in Gaussian basis sets, with all electrons and scalar relativity (X2C).", "structures": "Shapes, conformers and spins were searched with the learned potential OrbMol-v2. The lowest few of each spin were then relaxed in PBE0-D3(BJ), which also gave the harmonic vibrations. That used x2c-TZVPPall on C and H, and the energies' basis on other atoms.", "energies": "Single points on those structures, each with a search for lower electronic states, in x2c-TZVPPall (quadruple zeta from K on) with added diffuse functions, and with no counterpoise correction. Open shells are unrestricted, and so is a singlet where that lowers it. Each species has the spin that is lowest in ωB97M-V, which is the main method. ωB97M(2) is a double hybrid.", "CCSD(T)": "On restricted Hartree–Fock orbitals, in x2c-TZVPPall, plus MP2's change on going to x2c-QZVPPall with added diffuse functions. Hf to Hg instead have cc-pwCVTZ-PP and cc-pwCVQZ-PP, with core potentials. The valence is correlated, with any shells just under it, and the rest is frozen. It isn't extrapolated to a complete basis.", "thermal_terms": "An ideal gas at 1 bar, of rigid rotors with PBE0-D3(BJ)'s unscaled harmonic vibrations. The entropy of modes under about 100 cm⁻¹ is damped by Grimme's formula. Only one conformer counts, so entropies and free energies of floppy molecules are rough. All the methods share these terms, and the spin–orbit shift.", "charges_and_bond_orders": "Intrinsic charges and spin populations come from the DFT code's own form of intrinsic atomic orbitals, and bond orders are Wiberg–Mayer indices in similar orbitals.", "spin_orbit_coupling": "Only degenerate radicals' first-order lowering is counted, from their PBE0 orbitals, or for a free atom from the DFT code's built-in PBE atom."}, "check_against_measurements": "This reaction counts as unchecked, as the check had too few cases like it. On 36 measured main-group bond enthalpies (nearly all to H, halogens or alkyls, and none of them to Ga or In), ωB97M-V is off by a mean of 10 kJ/mol (3.1%), and passes the marks that were set beforehand.", "check_of_the_search": "Of 139 random reactions that were searched again, with 2.5 times the effort and other random starts, 0 of 263 species and 2 of 32 saddles came out over 4 kJ/mol lower. The largest fall in a barrier was 41 kJ/mol (13%). The reaction enthalpies moved by a mean of 0.1 kJ/mol (0.04%). That leaves out 1 whose repeat hadn't ended.", "products_less_reactants": {"enthalpy_at_298_K_kJ_per_mol": {"ωB97M-V": 422.6, "PBE0-D3(BJ)": 416.2, "r²SCAN-D4": 414.9, "ωB97M(2)": 424.1, "CCSD(T)": 422.9}, "agreement": "The 5 values agree on its sign. They span 9 kJ/mol, or 2% of ωB97M-V's.", "its_parts_kJ_per_mol": {"ωB97M-V electronic energy": 430.4, "spin–orbit shift": -3.7, "PBE0-D3(BJ) zero-point energy": -6.2, "heating to 298 K": 2.2}, "PBE0-D3(BJ)_entropy_at_298_K_J_per_mol_K": 131, "ωB97M-V_Gibbs_energy_at_1_bar_kJ_per_mol": {"298 K": 383, "500 K": 356, "700 K": 328}, "D3(BJ)_dispersion's_part_of_PBE0's_value_kJ_per_mol": 5.5}, "the_broken_bond_in_PBE0-D3(BJ)": {"ligand": "Cl", "distances_Å": {"Ga–Cl": 2.12}, "bond_order": 0.97, "relaxed_force_constant_N_per_m": 251, "ligand's_intrinsic_charge_e": -0.31, "ligand's_Bader_charge_e": -0.58, "electronic_energy_to_part_the_unrelaxed_fragments_kJ_per_mol": 429, "their_relaxation_afterwards_kJ_per_mol": {"the rest": -6, "the ligand": 0}}, "ceilings_on_the_rate": {"method": "A rough ceiling, as no path was searched: the equilibrium constant, times the rate at which the two products would rejoin if every collision of hard spheres 5 Å across did so, and at most kT/h. A barrier to rejoining, a change of spin or the need to line up makes the real rate lower, perhaps by powers of ten. It's the forward rate alone, in the high-pressure limit, so a small molecule at a reactor's pressure can be far slower, and a surface far faster. The rates aren't checked against measurements, and an error of 10 kJ/mol changes one 8-fold at 300 °C. The methods share their entropies, whose error can be tenfold too, and isn't in the spread.", "200 °C": {"log10_of_the_rate_per_s": {"ωB97M-V": -29.9, "PBE0-D3(BJ)": -29.1, "r²SCAN-D4": -29.0, "ωB97M(2)": -30.0, "CCSD(T)": -29.9}, "spread_across_methods_in_powers_of_ten": 1.0, "in_ωB97M-V": {"set_by": "the products' parting", "ΔH_kJ_per_mol": 423, "log10_of_the_prefactor_of_exp(−ΔH/RT)_per_s": 16.8}}, "300 °C": {"log10_of_the_rate_per_s": {"ωB97M-V": -21.7, "PBE0-D3(BJ)": -21.1, "r²SCAN-D4": -21.0, "ωB97M(2)": -21.8, "CCSD(T)": -21.7}, "spread_across_methods_in_powers_of_ten": 0.8, "in_ωB97M-V": {"set_by": "the products' parting", "ΔH_kJ_per_mol": 423, "log10_of_the_prefactor_of_exp(−ΔH/RT)_per_s": 16.8}}, "400 °C": {"log10_of_the_rate_per_s": {"ωB97M-V": -16.0, "PBE0-D3(BJ)": -15.5, "r²SCAN-D4": -15.4, "ωB97M(2)": -16.1, "CCSD(T)": -16.0}, "spread_across_methods_in_powers_of_ten": 0.7, "in_ωB97M-V": {"set_by": "the products' parting", "ΔH_kJ_per_mol": 423, "log10_of_the_prefactor_of_exp(−ΔH/RT)_per_s": 16.8}}}, "species": [{"species": "GaCl2(NEtMe)", "name": "dichloro(ethylmethylamido)gallium", "formula": "C3H8Cl2GaN", "spin": "singlet", "starts_relaxed": {"by the learned potential": 32, "by DFT, until clearly higher": 2}, "in_PBE0-D3(BJ)": {"bonds_to_the_centre": [{"ligand": "Cl", "count": 2, "distances_Å": {"Ga–Cl": 2.12}, "bond_order": 0.97, "relaxed_force_constant_N_per_m": 251, "ligand's_intrinsic_charge_e": -0.31}, {"ligand": "NEtMe", "count": 1, "distances_Å": {"Ga–N": 1.786}, "bond_order": 1.0, "relaxed_force_constant_N_per_m": 414, "ligand's_intrinsic_charge_e": -0.24}], "angles_degrees": {"Cl–Ga–Cl": [119], "Cl–Ga–N": [121]}, "centre's_charge_e": {"intrinsic": 0.85, "Bader": 1.62}, "dipole_moment_D": 2.83, "highest_filled_level_eV": -6.89, "orbital_gap_eV": 5.74, "zero_point_energy_kJ_per_mol": 297.6, "entropy_at_298_K_J_per_mol_K": 430, "strongest_harmonic_infrared_bands_[cm⁻¹,km/mol]": [[448, 91], [1042, 88], [1234, 70], [3002, 130], [3128, 62]], "atoms_Å": "Ga 0.000 0.000 0.000; Cl -0.678 -1.130 1.660; Cl -1.356 1.329 -0.942; C 2.937 -2.293 -0.799; C 2.626 -1.065 0.041; N 1.685 -0.150 -0.574; C 2.181 0.591 -1.710; H 2.030 -2.872 -0.982; H 3.653 -2.935 -0.282; H 3.370 -2.025 -1.764; H 2.225 -1.382 1.007; H 3.556 -0.519 0.254; H 2.439 -0.061 -2.551; H 3.079 1.160 -1.437; H 1.430 1.299 -2.061"}}, {"species": "GaCl(NEtMe)", "name": "chloro(ethylmethylamido)gallium", "formula": "C3H8ClGaN", "spin": "doublet", "⟨S²⟩_in_ωB97M-V": 0.753, "starts_relaxed": {"by the learned potential": 32, "by DFT, until clearly higher": 3}, "in_PBE0-D3(BJ)": {"bonds_to_the_centre": [{"ligand": "Cl", "count": 1, "distances_Å": {"Ga–Cl": 2.176}, "bond_order": 0.99, "relaxed_force_constant_N_per_m": 193, "ligand's_intrinsic_charge_e": -0.33}, {"ligand": "NEtMe", "count": 1, "distances_Å": {"Ga–N": 1.826}, "bond_order": 1.05, "relaxed_force_constant_N_per_m": 333, "ligand's_intrinsic_charge_e": -0.22}], "angles_degrees": {"Cl–Ga–N": [115]}, "centre's_charge_e": {"intrinsic": 0.55, "Bader": 1.07}, "centre's_intrinsic_spin_population": 0.76, "dipole_moment_D": 3.11, "highest_filled_level_eV": -6.28, "orbital_gap_eV": 3.12, "zero_point_energy_kJ_per_mol": 291.4, "entropy_at_298_K_J_per_mol_K": 396, "strongest_harmonic_infrared_bands_[cm⁻¹,km/mol]": [[368, 56], [1076, 52], [1199, 51], [2971, 65], [2988, 150]], "atoms_Å": "Ga 0.000 0.000 0.000; Cl 1.975 -0.087 -0.909; C -2.499 -0.038 1.808; C -1.256 -0.422 2.577; N -0.057 -0.419 1.776; C 1.132 -0.789 2.508; H -2.685 -0.731 0.982; H -3.373 -0.056 2.460; H -2.413 0.971 1.394; H -1.128 0.266 3.426; H -1.397 -1.421 3.017; H 2.007 -0.770 1.860; H 1.313 -0.099 3.343; H 1.040 -1.800 2.926"}}, {"species": "Cl", "name": "chlorine atom", "formula": "Cl", "smiles": "[Cl]", "spin": "doublet", "⟨S²⟩_in_ωB97M-V": 0.752}], "run_times": ["search over shapes, conformers and spins, with the learned potential OrbMol-v2, 2 runs (14 to 15 atoms): 62 to 74 s each on 4 vCPUs (AMD EPYC).", "PBE0-D3(BJ) relaxations and vibrations, in the DFT code, 2 runs (14 to 15 atoms): 169 to 290 s each on 8 vCPUs (AMD EPYC).", "single points in four functionals, with PBE0's charges and bond orders, in the DFT code, 2 runs (14 to 15 atoms): 76 to 94 s each on 8 vCPUs (AMD EPYC).", "PBE0-D3(BJ) relaxations and vibrations, in the DFT code (1 atoms): 5 s on 4 vCPUs (Intel Xeon).", "single points in four functionals, with PBE0's charges and bond orders, in the DFT code (1 atoms): 7 s on 4 vCPUs (Intel Xeon).", "CCSD(T) in a triple-zeta basis, and MP2 in a quadruple-zeta one, in the DFT code, 2 runs (14 to 15 atoms): 230 to 584 s each on 16 vCPUs (AMD EPYC).", "CCSD(T) in a triple-zeta basis, and MP2 in a quadruple-zeta one, in the DFT code (1 atoms): 4 s on 4 vCPUs (AMD EPYC).", "PBE0-D3(BJ) single points of the two unrelaxed fragments, in the DFT code (14 atoms): 11 s on 4 vCPUs (AMD EPYC)."]}